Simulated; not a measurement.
{"formula": "CoTiO3", "space_group": "R-3", "property": "relaxed structure and ground state", "method": {"name": "vdW-DF2", "program": "VASP 6.6.1", "in_general": "The crystal is relaxed with density functional theory in VASP, a plane-wave PAW code, using vdW-DF2, a nonlocal van der Waals functional, with spin. DFT starts from a learned potential's guess (PET-MAD or PET-OMat) where that lies near the starting structure, and from the starting structure too where the guess goes far. A few collinear magnetic orders are tried wherever a moment survives, and the relaxation keeps the starting symmetry unless such an order lowers it. All this is at 0 K, for perfectly ordered crystals, without zero-point energy, spin–orbit coupling or a Hubbard U. VASP gives the energies, forces and stresses, and our own optimiser moves the atoms and the cell, with the stress corrected for the finite cutoff.", "caveats": ["This functional's exchange is a GGA's, which makes a magnetic insulator's gap far too narrow, or closes it. In our test rev-vdW-DF2 gave NiCl₂ 1.0 eV, where HSE06 gave 4.2."]}, "notes": ["This functional's exchange is a GGA's, which makes a magnetic insulator's gap far too narrow, or closes it. In our test rev-vdW-DF2 gave NiCl₂ 1.0 eV, where HSE06 gave 4.2."], "values": {"volume_Å3_per_atom": 10.99, "density_g_per_cm3": 4.68, "formation_energy_eV_per_atom": -2.433, "band_gap_eV": 0.57, "least_direct_gap_eV": 0.62, "magnetic_order": "antiferromagnetic", "net_spin_moment_μB_per_formula_unit": 0.0, "largest_atomic_spin_moment_μB": 2.44}, "structure": {"cell": {"a": 5.169, "c": 14.248}, "sites": [["Co", "6c", 0, 0, 0.1436], ["Ti", "6c", 0, 0, 0.3555], ["O", "18f", 0.016, 0.3678, 0.9208]], "relaxed_in": "vdW-DF2", "starting_structure": "a measured one from the Crystallography Open Database", "before_relaxation": {"space_group": "R-3", "cell": {"a": 5.065, "c": 13.92}, "sites": [["Co", "6c", 0, 0, 0.1451], ["Ti", "6c", 0, 0, 0.3535], ["O", "18f", 0.0203, 0.3777, 0.9217]]}}, "measured": ["Measured at an unlisted temperature: a = 5.065 Å and c = 13.920 Å (Newnham et al., Acta Crystallographica 17, 240, 1964; COD 2310633). The relaxed volume is 6.6% larger. In the measured cell, the relaxed fractional coordinates put every atom within 0.05 Å of its measured place."], "notes_on_the_results": {"notes": ["Relaxed CoTiO₃: space group R-3, 10 atoms in the primitive cell, 10.99 Å³ per atom, 4.68 g/cm³", "Neighbours: Co has 6 O (3 at 2.08 and 3 at 2.24 Å) [CoO₆ octahedron, angles 76 to 102°]. Ti has 6 O (3 at 1.91 and 3 at 2.15 Å) [TiO₆ octahedron, uneven bonds, angles 80 to 103°]. O has 2 Ti at 1.91 and 2.15 Å and 2 Co at 2.08 and 2.24 Å. The shortest Co–Ti distance is 3.02 Å, Ti–Ti 3.05 Å and Co–Co 3.06 Å.", "Formation energy: −2.433 eV per atom, from ferromagnetic hcp Co (space group P6_3/mmc), hcp Ti (space group P6_3/mmc) and O₂ molecules.", "Magnetism: antiferromagnetic, with no net moment. Spins are parallel out to 3.06 Å, and opposed in all of the Co–Co pairs at 4.09 Å and in none at 5.17 Å. The moments within atomic spheres, whose radii are about 0.4 of each atom's shortest bond and so grow with it, are Co ±2.44, Ti ±0.05, O ±0.08 μB.", "This is the lowest state found from 11 collinear starts. On the structure relaxed from parallel spins, rougher runs with fewer k-points give the states these energies in meV per Co, by the share of Co–Co pairs that are opposed: this order (none at 3.06 Å and all at 4.09 Å), −8.0; parallel, 0; 1/3 at 3.06 Å and none at 4.09 Å, +5.2; 1/3 at 3.06 Å and all at 4.09 Å, +6.1; all at 3.06 Å and all at 4.09 Å, +23. With the full k-points, and relaxed only where that promised a gain, this state lies 7.2 meV per Co below parallel spins. Relaxing this order promised next to no gain, so its structure is the one to which the parallel start relaxed. The list leaves out further states, from +11.6 up.", "Band gap (vdW-DF2): 0.57 eV, indirect. The least direct gap is 0.62 eV. That is in the zone of the magnetic cell, which is twice as large as the crystal's primitive cell and folds its bands."]}, "run_times": {"this_calculation": ["VASP, vdW-DF2 single point, 7 runs (10 atoms): from 42 s (98 k-points, light settings) to 2.9 min (6×6×6 k-mesh, spin-polarised) on 16 vCPUs, summing to 10 min.", "VASP, vdW-DF2 single point, 9 runs (spin-polarised): from 2.3 min (20 atoms, 49 k-points, light settings) to 3.0 h (40 atoms, 32 k-points, light settings) on 32 vCPUs, summing to 3.8 h.", "The learned potential PET-OMat, finite-difference Hessian to precondition DFT's relaxation (10 atoms): 9 s on 4 vCPUs (AMD EPYC).", "VASP, vdW-DF2 relaxation (10 atoms, 98 k-points, spin-polarised, 4 steps): 5.3 min on 16 vCPUs (AMD EPYC).", "VASP, vdW-DF2 single point with band energies (20 atoms, 108 k-points, bands at 145 k-points, spin-polarised): 27 min on 32 vCPUs (Intel Xeon).", "Together these used 141 vCPU-hours."]}}